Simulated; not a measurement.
{"step": "Ru(dmbd)* → Ru* + dmbd*", "abbreviations": {"dmbd": "2,3-dimethylbutadiene, C6H10"}, "face": "Ru(0001)", "about": "Part of a network of reactions for the thermal atomic layer deposition of Ru on itself. The slab was cut from the crystal at rev-vdW-DF2's lattice (a = 2.711, c = 4.276 Å), and is 6.4 Å thick, with its lowest 50% of atoms held. In rev-vdW-DF2's tests of this slab with Cl, CO and an adatom, a finer k-mesh than the energies' moved an energy of adsorption by up to 0.01 eV (0.5%), a wider cell (where the site was the same) by 0.01 eV (0.6%), and more held layers by 0.07 eV (3.3%), where the percentages are of those energies' mean size.", "method": "Plane-wave PAW DFT in our DFT code. rev-vdW-DF2 made the structures and vibrations, from starts that learned potentials proposed, and r²SCAN+rVV10, optB88-vdW and RPBE are single points on those structures. optB88-vdW is close kin to rev-vdW-DF2, so their agreement shows little, and RPBE has no dispersion, so it binds large fragments too weakly. A star marks what is adsorbed. Each fragment is alone in its cell on a clean face, where a film that grows is crowded and rough. Energies are electronic, with no zero-point energy unless they say so. The slab is Ru64, with its lowest 32 atoms held, in a cell of 1.02 nm² by 25 Å, with a dipole correction. Its k-mesh is 2×2 shifted for structures and 3×3 shifted for energies, which are extrapolated from a Gaussian smearing of 0.2 eV. Each energy had a search for lower electronic states. rev-vdW-DF2's also tested for a magnet, and the other methods have spin only where it found one. Wavenumbers are with the slab held still, so by the reduced mass the stretch of a bond to one of its atoms is too low, by up to about half where that atom is much the lighter. Reactants and products are each at their lowest found, and apart, from runs that aren't among those timed here. Atoms count as bonded within 1.22 times the sum of their covalent radii plus 0.1 Å, and hollows of different stacking aren't told apart.", "search": "The learned potential PET-MAD began 64 scans, and refined the lowest. DFT tried 2 of the lowest paths, and a lower one may exist. Moves between sites and conformers are taken to be faster than the step. One calculator jumped between all these structures, which is the likely cause of any warning on its trajectory's energy.", "known_errors": ["Against 15 barriers of small molecules on Ru, Rh, Ir and NiAl, derived from measurements (three are those of functionals that match molecular beams, one of them RPBE), the mean absolute error was 0.41 eV (46% of the mean size) in rev-vdW-DF2, 0.50 (55%) in r²SCAN+rVV10, 0.35 (39%) in optB88-vdW and 0.16 (18%) in RPBE. On average rev-vdW-DF2 put the 7 from the gas 0.56 eV (77%) too low, the 5 splittings on the surface 0.29 eV (31%) too low and the 3 recombinations 0.28 eV (22%) too high. In rev-vdW-DF2, 29 differences between them of over 0.2 eV (0.87 on average) were 58% off, and 86% had the right sign. So rev-vdW-DF2 missed our pass mark (0.2 eV and 25%, with differences under 50% off and 85% right in sign). RPBE met it. Trends between faces are barely tested. No measured case had a halogen, a precursor or a large ligand, or was on Mo or a silicide.", "In all 26 whole reactions that were checked against tabulated enthalpies (of metal halides, carbonyls and RuO₄), all four methods put the way from the gaseous precursor to the film too far uphill, by a mean 1.6 to 1.9 eV a molecule (47% to 57% of the mean size). Their spread doesn't show this error, and how it's shared among the steps is unknown.", "A random 162 steps were searched again on PET-MAD alone, about three times as hard and from another seed. In rev-vdW-DF2 its top was over 0.1 eV lower (about 14% of a typical barrier) in 24, and that much higher in 11. Only 10 of the lower ones were converged saddles that lead to the products, and those were at most 0.5 eV lower.", "As a test of the program alone, VASP made r²SCAN+rVV10 single points on the same structures for 1099 steps of smaller fragments without spin. Its barriers differed from our DFT code's by a mean 0.004 eV (0.6% of their mean size), and by at most 0.03."], "outcome": "The top is a saddle that was converged on DFT's forces, with a negative curvature along its mode. DFT relaxations from its two sides gave the structures before and after it. Those could stop at 0.05 eV/Å, so either may be a shelf and no true minimum. It's the highest point of a path of several stages, not all of which DFT followed.", "top_above_the_reactants_eV": {"r²SCAN+rVV10": 0.7, "optB88-vdW": 0.87, "RPBE": 1.56}, "reaction_energy_eV": {"rev-vdW-DF2": -0.15, "r²SCAN+rVV10": -0.24, "optB88-vdW": 0.08, "RPBE": 0.63, "range": "0.87 eV, 316% of their mean size (0.32 eV without RPBE)", "signs": "differ"}, "rates": {"about": "By transition-state theory, at kT/h over the highest in free energy of the top and the two sides, with no tunnelling, diffusion or count of equivalent paths. Where two fragments meet, a constant is per site, and is to be multiplied by both coverages. The adsorbate's atoms vibrate harmonically on a rigid slab, with imaginary modes and those under 50 cm⁻¹ raised to that, which understates the entropy of what is loosely bound.", "°C": [200, 300, 400], "forward": {"rev-vdW-DF2_zero_point_change_to_the_top_eV": -0.11, "rev-vdW-DF2_prefactor_over_the_top_at_300_°C_per_s": "2.3e+11", "log10_rate_constant_per_s": {"rev-vdW-DF2": [4.7, 5.8, 6.7], "r²SCAN+rVV10": [5.1, 6.2, 6.9], "optB88-vdW": [3.3, 4.7, 5.7], "RPBE": [-4.0, -1.3, 0.5], "range": [9.1, 7.5, 6.4], "range_without_RPBE": [1.8, 1.5, 1.2]}}, "backward": {"rev-vdW-DF2_zero_point_change_to_the_top_eV": 0.0, "rev-vdW-DF2_prefactor_over_the_top_at_300_°C_per_s": "1.0e+13", "log10_rate_constant_per_s": {"rev-vdW-DF2": [3.4, 5.1, 6.3], "r²SCAN+rVV10": [2.9, 4.7, 6.0], "optB88-vdW": [4.5, 6.0, 7.1], "RPBE": [3.1, 4.8, 6.1], "range": [1.6, 1.3, 1.1], "range_without_RPBE": [1.6, 1.3, 1.1]}}}, "in_rev-vdW-DF2": {"apart": {"Ru(dmbd)*": "Ru to 3 Ru", "Ru*": "Ru to 3 Ru", "dmbd*": "C to 2 Ru; H to 1 Ru (×2); C to 1 Ru (×2); C to 3 Ru"}, "along_the_path": {"before": {"eV_against_the_top_on_the_structures_mesh": -0.38, "parting_Ru1–C2_Å": 2.34, "bonded": "Ru to 3 Ru; C to 1 Ru (×3); C to 2 Ru"}, "top": {"eV_against_the_top_on_the_structures_mesh": 0.0, "parting_Ru1–C2_Å": 2.98, "bonded": "Ru to 4 Ru; C to 1 Ru (×3); C to 3 Ru"}, "after": {"eV_against_the_top_on_the_structures_mesh": -0.14, "parting_Ru1–C2_Å": 3.5, "bonded": "Ru to 3 Ru; C to 1 Ru (×2); C to 3 Ru"}}, "at_the_top": {"bonds_to_the_slab_Å": {"Ru1–Ru(s)": [2.31, 2.33, 2.64, 3.1], "C2–Ru(s)": [2.16], "C5–Ru(s)": [2.53], "C10–Ru(s)": [2.18], "C11–Ru(s)": [2.31, 2.31, 2.34]}, "own_bonds_Å": {"C2–C5": 1.46, "C5–C6": 1.51, "C5–C10": 1.43, "C10–C11": 1.47, "C10–C14": 1.51}, "bader_charge_e": -0.51, "bader_charges_e": {"Ru1": -0.04, "C2": -0.16, "C5": -0.06, "C6": 0.0, "C10": -0.08, "C11": -0.3, "C14": 0.02}, "work_function_eV": {"clean": 5.3, "with_it": 4.04}, "d_band_centre_of_the_bonded_atoms_when_clean_eV": -1.46, "largest_move_of_a_slab_atom_Å": 0.2, "wavenumbers_cm-1": "49i 57 97 124 127 142 196 200 204 205 272 303 341 409 444 462 491 550 630 652 699 878 922 971 977 994 1001 1023 1060 1151 1160 1231 1299 1344 1355 1363 1383 1410 1414 1434 1443 2538 2624 2701 2892 2895 2944 2949 2998 3013 3024", "structure_Å": "Ru1 0.00 0.00 1.75; C2 -2.53 -1.50 2.25; H3 -3.38 -0.88 2.56; H4 -1.61 -1.16 2.80; C5 -2.69 -2.95 2.38; C6 -1.53 -3.69 3.02; H7 -1.59 -3.56 4.11; H8 -1.52 -4.77 2.80; H9 -0.57 -3.27 2.69; C10 -3.96 -3.60 2.30; C11 -5.10 -2.86 1.74; H12 -5.16 -1.75 2.00; H13 -6.09 -3.30 2.04; C14 -4.25 -4.86 3.08; H15 -5.18 -5.33 2.71; H16 -3.45 -5.60 3.00; H17 -4.39 -4.62 4.15; Ru(s) -2.28 -1.29 0.11; Ru(s) 0.52 -1.46 0.04; Ru(s) -1.03 1.22 0.04; Ru(s) 1.78 1.05 0.11; Ru(s) -3.64 -3.66 0.15; Ru(s) -5.02 -1.29 0.01; Ru(s) -6.40 -3.68 0.02"}}, "run_times": ["a search for a fragment's poses with the learned potential PET-MAD (81 atoms): 263 s on 16 vCPUs (AMD EPYC).", "a search for a step's saddles with the learned potential PET-MAD (81 atoms): 3,586 s on 16 vCPUs (AMD EPYC).", "rev-vdW-DF2 search for a saddle and its ends in our DFT code, with the learned potential PET-MAD choosing the steps (81 atoms): 1,127 s on 16 vCPUs (AMD EPYC).", "rev-vdW-DF2 relaxation of a slab in our DFT code (64 atoms): 29 s on 16 vCPUs (AMD EPYC).", "rev-vdW-DF2 single point on a slab in our DFT code, with a search for lower electronic states, 3 runs (64 to 81 atoms): 18 to 319 s each on 16 vCPUs (AMD EPYC).", "r²SCAN+rVV10 single point on a slab in our DFT code, with a search for lower electronic states, 2 runs (64 to 81 atoms): 115 to 136 s each on 16 vCPUs (AMD EPYC).", "optB88-vdW single point on a slab in our DFT code, with a search for lower electronic states, 2 runs (64 to 81 atoms): 35 to 53 s each on 16 vCPUs (AMD EPYC).", "RPBE single point on a slab in our DFT code, with a search for lower electronic states, 2 runs (64 to 81 atoms): 31 to 39 s each on 16 vCPUs (AMD EPYC).", "rev-vdW-DF2 force constants of an adsorbate by finite differences in our DFT code, 3 runs (81 atoms): 358 to 500 s each on 16 vCPUs (AMD EPYC)."]}